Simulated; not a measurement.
{"formula": "Mg4ZnO5", "space_group": "C2/m", "property": "point defect", "of": {"defect": "Mg on Zn's site"}, "method": {"name": "HSE06 supercell at one k-point, with the atoms held where r²SCAN left them after a search in PBEsol, and corrected for its size", "program": "VASP 6.6.1, with our DFT code for the band gap and the permittivities, and pydefect 0.10.1 for the correction", "known_error": "This sort of defect wasn't checked systematically, but donors' levels deeper than 0.1 eV were 0.3 eV from measured ones on average, and anion vacancies' 0.5 eV."}, "notes": ["Charges from +2 to −2 were calculated, in a supercell of 100 atoms whose images lie 9.9 Å apart. There, at one mean-value k-point, away from Γ, VASP relaxed 16 defect structures with PBEsol, and then, with r²SCAN, the best at each charge that the defect held. A relaxation stops, often at its first step in the second functional, once it is predicted to gain under 4 meV more in the first or 8 meV in the second, and that gain is counted. One that runs out of steps may have up to 50 meV left. The size correction (after Kumagai and Oba) uses a static permittivity of 11.5 to 12.3 by axis.", "An electron that might trap itself beside it wasn't sought. Only the nearest neighbours are listed, so longer bonds may be left out.", "The remaining notes are on the crystal's structure and ground state.", "The gap in r²SCAN is typically 20 to 30% too narrow, by our tests."], "caution": "Some of these results are doubtful; see the notes after them.", "structure": {"cell": {"a": 9.89, "b": 2.984, "c": 7.304, "beta": 119.53}, "sites": [["Mg", "4i", 0.2017, 0, 0.7996], ["Mg", "4i", 0.4016, 0, 0.602], ["Zn", "2a", 0, 0, 0], ["O", "2c", 0, 0, 0.5], ["O", "4i", 0.2013, 0, 0.303], ["O", "4i", 0.3974, 0, 0.1022]], "relaxed_in": "r²SCAN", "starting_structure": "a calculated one from the Alexandria database"}, "values": {"host_band_gap_eV": 5.4, "stable_charges": [0], "further_charges_may_be_stable": true, "transition_levels": []}, "ground_state": {"method": "r²SCAN", "program": "our DFT code", "energy_above_hull_meV_per_atom": 18, "magnetic_order": "none"}, "notes_on_the_results": {"notes": ["VASP then ran HSE06 on two of the defect's structures and on the perfect cell, with the atoms held. Those are the states that were stable in r²SCAN or might become so, and the hybrid hasn't tested any other charge. The valence-band top is the perfect cell's highest level, moved by r²SCAN's step from its k-point to the true top, and the gap of 5.4 eV is HSE06's by our DFT code.", "The study in r²SCAN has these doubts. A hole traps itself beside it by 0.04 eV, and in the perfect crystal by 0.56 eV, so the defect hardly binds it, and the energy and levels at a charge of +1 aren't counted. The hybrid ran only on its structures, so a level beside a charge of +1 isn't settled here either.", "The defect is neutral at every Fermi level, with no level found in the gap. No positive state was found to be stable in the gap (though the crossing (+1/0) lies only 0.43 eV inside the valence band). No negative state was found to be stable in the gap.", "Counting from the valence-band top, the study from r²SCAN's energies, in the same gap, has (+1/0) at 0.04 eV. That study's energy at a charge of +1 isn't plain r²SCAN's, whose self-interaction tends to spread a carrier. The trapped hole's energy is taken from its orbital, as calculated in the same structure without that carrier. Not all of that study's levels are settled.", "At a charge of 0, it has 6 O at 2.11 Å, where Zn had 6 O at 2.13 Å.", "HSE06 often makes so wide a gap too narrow, by a few tenths of an eV or, in the widest, by over 2 eV, so levels may lie further from one edge or both than is given, and one just inside the true gap may be missed."]}, "run_times": {"this_property": ["Our DFT code, r²SCAN single point (10 atoms, 108 k-points): 5 s on 4 vCPUs (Intel Xeon 6975P-C).", "Our DFT code, HSE06 single point with band energies (10 atoms, 81 k-points, bands at 4 k-points): 25 s on 16 vCPUs (AMD EPYC).", "Our DFT code, r²SCAN single point with band energies (10 atoms, 225 k-points, bands at 4 k-points): 6 s on 4 vCPUs (AMD EPYC 9R45).", "Our DFT code, r²SCAN DFPT Γ-point phonons, permittivity and Born charges with their ground state (10 atoms, 108 k-points, further k-points of its own for the field's response): 68 s on 4 vCPUs (Intel Xeon Platinum 8488C).", "pydefect, finite-size charge corrections, 19 runs: 2 to 5 s each on 4 vCPUs (AMD EPYC), summing to 48 s.", "Its runs, timed or not, include those on the perfect crystal, and the semilocal search for the defect's structures."]}}